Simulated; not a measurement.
{"formula": "ThOS", "space_group": "P4/nmm", "property": "relaxed structure and ground state", "method": {"name": "BEEF-vdW", "program": "VASP 6.6.1", "in_general": "The crystal is relaxed with density functional theory in VASP, a plane-wave PAW code, using BEEF-vdW, a nonlocal van der Waals functional that was trained on molecules, solids and surfaces, with spin. DFT starts from a learned potential's guess (PET-MAD or PET-OMat) where that lies near the starting structure, and from the starting structure too where the guess goes far. A few collinear magnetic orders are tried wherever a moment survives, and the relaxation keeps the starting symmetry unless such an order lowers it. All this is at 0 K, for perfectly ordered crystals, without zero-point energy, spin–orbit coupling or a Hubbard U. VASP gives the energies, forces and stresses, and our own optimiser moves the atoms and the cell, with the stress corrected for the finite cutoff."}, "notes": ["Thorium has no stable isotope, so this crystal is radioactive."], "values": {"volume_Å3_per_atom": 18.11, "density_g_per_cm3": 8.56, "formation_energy_eV_per_atom": -3.079, "band_gap_eV": 1.32, "least_direct_gap_eV": 1.32, "magnetic_order": "none"}, "structure": {"origin_choice": 2, "cell": {"a": 3.992, "c": 6.82}, "sites": [["Th", "2c", 0.25, 0.25, 0.2], ["O", "2a", 0.75, 0.25, 0], ["S", "2c", 0.25, 0.25, 0.6386]], "relaxed_in": "BEEF-vdW", "starting_structure": "a measured one from the Crystallography Open Database", "before_relaxation": {"space_group": "P4/nmm", "origin_choice": 2, "cell": {"a": 3.958, "c": 6.747}, "sites": [["Th", "2c", 0.25, 0.25, 0.2008], ["O", "2a", 0.75, 0.25, 0], ["S", "2c", 0.25, 0.25, 0.6383]]}}, "measured": ["Measured at 100 K: a = 3.958 Å and c = 6.747 Å (Koscielski et al., Inorganic Chemistry, 2012; COD 4329799). The relaxed volume is 2.8% larger. In the measured cell, the relaxed fractional coordinates put every atom within 0.01 Å of its measured place."], "notes_on_the_results": {"notes": ["Relaxed ThOS: space group P4/nmm, 6 atoms in the primitive cell, 18.11 Å³ per atom, 8.56 g/cm³", "Neighbours: Th has 4 O at 2.42 Å and 5 S (1 at 2.99 and 4 at 3.03 Å) [1 more S at 3.83 Å]. O has 4 Th at 2.42 Å. S has 5 Th (1 at 2.99 and 4 at 3.03 Å). The shortest Th–Th distance is 3.93 Å.", "Formation energy: −3.079 eV per atom, from fcc Th (space group Fm-3m), O₂ molecules and orthorhombic S₈ (space group Fddd).", "Magnetism: no moments survive from a start with parallel spins.", "Band gap (BEEF-vdW): 1.32 eV, direct, at Γ."]}, "run_times": {"this_calculation": ["VASP, BEEF-vdW single point, 2 runs (6 atoms): 36 s (75 k-points, spin-polarised, light settings) and 46 s (192 k-points) on 16 vCPUs (AMD EPYC).", "The learned potential PET-OMat, finite-difference Hessian to precondition DFT's relaxation (6 atoms): 11 s on 4 vCPUs (AMD EPYC).", "VASP, BEEF-vdW relaxation (6 atoms, 75 k-points, 4 steps): 87 s on 16 vCPUs (AMD EPYC).", "VASP, BEEF-vdW single point with band energies (6 atoms, 96 k-points, bands at 81 k-points): 60 s on 16 vCPUs (AMD EPYC).", "Together these used 62 vCPU-minutes."]}}